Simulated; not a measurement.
{"formula": "BaSi7N10", "space_group": "Pc", "property": "point defect", "of": {"defect": "interstitial Ba"}, "method": {"name": "r²SCAN supercell at one k-point, searched from several starting structures in PBEsol, corrected for its size, and set against HSE06's band edges", "program": "VASP 6.6.1, with our DFT code for the band edges and the permittivity, and pydefect 0.10.1 for the correction", "known_error": "This sort of defect wasn't checked systematically, but donors' levels deeper than 0.1 eV were 0.4 eV from measured ones on average, and anion vacancies' 0.6 eV; formation energies were 0.5 eV off for Schottky and Frenkel pairs, nearly all in halides, and a like calculation of neutral oxygen vacancies was 0.8 eV off."}, "notes": ["Charges from +2 to −4 were calculated, in a supercell of 72 atoms whose images lie 9.6 Å apart. There, at one mean-value k-point, away from Γ, VASP relaxed 16 defect structures with PBEsol, and then, with r²SCAN, the best at each charge that the defect held. A relaxation stops, often at its first step in the second functional, once it is predicted to gain under 4 meV more in the first or 8 meV in the second, and that gain is counted. One that runs out of steps may have up to 50 meV left. The size correction (after Kumagai and Oba) uses a static permittivity of 10.6 to 13.8 by axis.", "Only its likeliest places were calculated, so a lower one may have been missed. Only the nearest neighbours are listed, so longer bonds may be left out.", "The remaining notes are on the crystal's structure and ground state.", "The gap in r²SCAN is typically 20 to 30% too narrow, by our tests."], "caution": "Some of these results are doubtful; see the notes after them.", "values": {"stable_charges": null, "transition_levels": null}, "structure": {"cell": {"a": 6.873, "b": 6.718, "c": 9.626, "beta": 106.22}, "sites": [["Ba", "2a", 0.0003, 0.0947, 0.0009], ["Si", "2a", 0.1103, 0.3759, 0.3648], ["Si", "2a", 0.2932, 0.3655, 0.6798], ["Si", "2a", 0.4202, 0.0269, 0.3442], ["Si", "2a", 0.476, 0.3713, 0.9851], ["Si", "2a", 0.603, 0.0276, 0.6563], ["Si", "2a", 0.6635, 0.3814, 0.2888], ["Si", "2a", 0.8508, 0.3939, 0.5996], ["N", "2a", 0.0718, 0.3885, 0.5407], ["N", "2a", 0.2154, 0.159, 0.3417], ["N", "2a", 0.2559, 0.4156, 0.8487], ["N", "2a", 0.3913, 0.1324, 0.6963], ["N", "2a", 0.4616, 0.4629, 0.1487], ["N", "2a", 0.5137, 0.1171, 0.0003], ["N", "2a", 0.6379, 0.1307, 0.307], ["N", "2a", 0.6744, 0.4996, 0.9486], ["N", "2a", 0.8009, 0.1678, 0.6546], ["N", "2a", 0.881, 0.4223, 0.2352]], "relaxed_in": "r²SCAN", "starting_structure": "a calculated one from the Materials Project"}, "ground_state": {"method": "r²SCAN", "program": "our DFT code", "energy_above_hull_meV_per_atom": 0, "magnetic_order": "none"}, "notes_on_the_results": {"notes": ["The band edges are HSE06's, by our DFT code, 5.3 eV apart. Aligned by the mean electrostatic potential, HSE06's valence-band top lies 0.64 eV below r²SCAN's, and its conduction-band bottom 0.17 eV above r²SCAN's, whose gap is 4.46 eV with the supercell's settings. Unless it is said below, a deep level stays put while those edges move, so its depth changes by that edge's shift.", "The defect's levels aren't settled, since at a charge of −4 the whole cell rearranged. Started from the same rearrangement, the perfect supercell gains nothing that matters in PBEsol, so the rearrangement is the defect's own, and reaches too far for this cell.", "The study goes on without counting those runs of the defect, so none of the numbers below is settled. As the Fermi level rises through the gap, the defect's charge goes from +2 to +1, then 0, then −1. (+2/+1) lies 3.64 eV above the valence-band top and 1.63 eV below the conduction-band bottom. (+1/0) lies 4.45 eV above the valence-band top and 0.82 eV below the conduction-band bottom. (0/−1) lies 4.68 eV above the valence-band top and 0.60 eV below the conduction-band bottom.", "At a charge of +2, it has 3 N at 2.40 to 2.68 Å, and one Ba atom has moved 1.1 Å away from it. At a charge of +1, with one unpaired electron and 77% of the atoms' spin on two Ba, it has 4 N at 2.45 to 2.98 Å and 1 Ba at 2.93 Å, and one Ba atom has moved 0.9 Å away from it. At a charge of 0, it has 5 N at 2.50 to 2.98 Å, 1 Ba at 2.95 Å and 2 Si at 2.96 to 3.04 Å, and 2 Ba atoms have moved 0.7 to 0.8 Å away from it. At a charge of −1, with one unpaired electron and 66% of the atoms' spin on two Ba, it has 6 N at 2.57 to 3.12 Å, 2 Si at 2.75 to 2.91 Å and 2 Ba at 3.12 Å, and one N atom has moved 1.0 Å away from it.", "Formation energy, not settled: 5.30 eV with the Fermi level in mid-gap (0.03 eV at the valence-band top and 7.53 eV at the conduction-band bottom), under the conditions of growth that favour the defect most, with a chemical potential, counted from the element at 0 K, of −1.28 eV for Ba, in equilibrium with solid Ba₂Si₅N₈ from the Materials Project and solid BaSi₆N₈ from the Materials Project. Under the conditions that favour it least, it costs 1.26 eV more.", "At a charge of +1 the defect can capture a hole from the valence-band top, which frees 3.64 eV. Its luminescence isn't settled, since its levels aren't, so these numbers are only for information. The atoms then move, by 3.5 amu^½ Å in mass-weighted distance, and give 0.52 eV to phonons, so the emission peaks at 3.12 eV. Of that relaxation, 0.27 eV is the correction for the cell's size, mostly for the ions' polarisation beyond it. The motion and its forces are only those within the cell. By the forces that set off that motion, the phonons' mean energy is 65 meV, and so the Huang–Rhys factor is 8.1. That makes the band 0.43 eV wide at half its height in the cold, and 0.47 eV at 300 K. The two states' parabolas cross 4.6 eV up, which is the classical barrier to capture without light. Any error in HSE06's gap passes into these energies.", "At a charge of −4 at least one starting structure didn't settle, or rearranged the whole cell, and is left out. At a charge of −1 the defect has more electrons than its kind usually holds. The extra electrons may be trapped on the host's atoms beside it, and no run shows whether they would be lower if trapped far away.", "These further numbers aren't settled. Another state at a charge of −4 isn't counted, since the whole cell rearranged. If it is counted, then by r²SCAN's own states, at +2, +1, 0, −1, −2, −3 and −4, (−1/−4) lies 0.29 eV below the conduction-band bottom."]}, "run_times": {"this_property": ["Our DFT code, r²SCAN single point (36 atoms, 24 k-points): 26 s on 4 vCPUs (AMD EPYC).", "Our DFT code, HSE06 single point with band energies (36 atoms, 12 k-points, bands at 1 k-point): 98 s on 16 vCPUs (AMD EPYC).", "Our DFT code, r²SCAN single point with band energies (36 atoms, 48 k-points, bands at 4 k-points): 15 s on 16 vCPUs (AMD EPYC).", "Our DFT code, r²SCAN DFPT Γ-point phonons, permittivity and Born charges with their ground state (36 atoms, 24 k-points, further k-points of its own for the field's response): 1.8 min on 16 vCPUs (AMD EPYC).", "pydefect, finite-size charge corrections, 24 runs: 2 to 3 s each on 4 vCPUs (AMD EPYC), summing to 68 s.", "Its runs, timed or not, include those on the perfect crystal, and any on an element, but not those behind its hull of competing phases."]}}